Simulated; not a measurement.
{"film": "amorphous InGaZnO₄ (cooled at 270 K/ps)", "defect": "one added H", "method": "Plane-wave PAW DFT in VASP 6.6.1, with the potentials In_d, Ga_d_GW, Zn, O and H, at 450 eV, in a periodic amorphous cell of about 72 metal atoms, made self-consistent at the one k-point (¼, ¼, ¼). Each run begins with a rough one in PBEsol, which in a charged cell gives a BRMIX warning, as it starts from neutral atoms. Every run is a single point at a structure that r²SCAN relaxed in our DFT code, in a cell that a learned potential had quenched. A defect's structure is a minimum from a search about one site. It needn't be the lowest there, nor its charge the stable one. The cell has one defect for about 100 O, and a uniform background cancels any charge. Its O are matched to the perfect film's by the least movement, which also names any vacant site, and a distance from the defect is from the nearest of that site and its H. The O K edge is the absorption of X-rays by one O's 1s electron, in the dipole approximation, as the mean of three polarisations. The cell is made self-consistent, without spin, with a whole 1s electron or half of one taken from that O and from the cell, in the meta-GGA r²SCAN or LAK. With that density held, the empty levels are found at four special k-points. A line's energy is its level, plus the cost in total energy of the whole hole in the same functional, plus one constant for each method, which puts crystalline ZnO's highest peak at 537.6 eV, the median of seven published spectra, which span 1.1 eV. Lines are Gaussians, 1 eV wide at half height, and there are no vibrations or excitations of a second electron. Everything is for 528 to 548 eV. The edge is where the cross-section first reaches 0.25 Mb, the mean energy is weighted by it, and a peak is a maximum that stands out by 3% of the highest. An initial-state shift is the depth of r²SCAN's 1s level with no hole, less the mean in the perfect cell. For that, the levels of the half of the atoms that lie furthest from the defect are aligned with the perfect cell's. The O is the hydroxyl's, or at a vacancy the one within 4 Å whose level the vacancy changes most, up or down. It's compared with the O at the same site of the perfect film. A film's spectrum would be the mean over all its O. The initial-state shifts aren't corrected for the charged defect's periodic images or background. In, Ga and Zn count as bonded to O within 2.65, 2.35 and 2.5 Å, and to H within 2.45, 2.2 and 2.25, and H to O within 1.3.", "film's_making": "The film is modelled by 8 cubic, periodic and stoichiometric cells of 168 atoms, with no surface and no hydrogen of their own. A learned potential cooled each from a melt, at 270 K/ps from 1,900 to 700 K, at no pressure. r²SCAN relaxed the cells to zero pressure, though a cube keeps a shear stress of about 1 GPa, and aged them: it put a vacancy (neutral, and +2) or a proton at each O, or a hydride beside each metal atom, relaxed, undid that and relaxed again, and kept any form that was over 0.04 eV lower with no O–O or metal–metal bond. A wider search can still find lower ones. A sputtered or ALD film isn't made so, and its structure may differ.", "known_errors": "At three sites in r²SCAN with a whole hole, a 3×3×3 mesh in place of the four k-points changed the cross-section by 1% on average, and moved the edge and peaks by at most 0.1 eV, though a faint peak can come or go. No larger cell was tried, and no second code has repeated a spectrum.", "lab_check": "Six measured peaks of crystalline β-Ga₂O₃, In₂O₃ and Mg(OH)₂ were compared with our nearest ones. On the scale that we had fixed beforehand, from the highest peaks of ZnO and MgO, r²SCAN's with a whole hole were 1.0 eV off on average, or 30% of the peaks' spacing, which misses our bar of 15%. That matched different peaks of MgO, so after seeing the spectra we set the scale here on ZnO alone. On it the miss is 0.5 eV (15%) with a whole hole in either functional, which is no fresh test. Half a hole does as well on the oxides, but gives no separate first peak in the hydroxide. The heights weren't checked, and we found no measured spectrum of a film like these or of a defect.", "series": "O K edges: added H atoms in amorphous InGaZnO₄ (cooled at 270 K/ps)", "cell": {"name": "cell 6, site 80", "atoms_with_no_defect": "In24 Ga24 Zn24 O96", "side_Å": 12.91, "film's_density_g/cm³": 5.75}, "charge": "+1", "hydrogen_is": "a hydroxyl", "atoms_within_4_Å_of_the_defect_or_described_below,_by_their_numbers_in_this_cell,_xyz_in_Å": "H 168: 0.00 0.00 0.00; O 80: -0.87 0.37 -0.22; Zn 48: -2.20 -0.98 0.54; O 77: -0.17 -0.69 2.52; O 157: 0.48 2.14 1.44; O 124: 1.78 -1.76 -1.05; In 11: -0.99 2.57 -0.02; O 160: 2.30 1.39 -0.80; In 5: -1.61 0.15 -2.34; Ga 42: -0.18 1.11 2.81; O 108: -1.44 -2.68 0.14; In 18: 3.05 -0.57 0.05; Ga 31: 2.26 2.18 0.94; O 87: 0.03 1.31 -3.04; Ga 45: 1.24 2.28 -2.08; O 141: -0.84 -1.75 -2.81; Zn 52: 1.14 -1.50 -2.93; O 88: -3.27 -0.64 -1.15; O 120: -2.32 2.10 -1.68; O 72: 3.21 0.81 1.64; O 156: 0.48 3.59 -1.12; In 2: -0.40 -3.48 1.71", "O": "atom 80", "is": "a hydroxyl's O", "neighbours_(and_how_many_O_each_metal_has)": "Zn at 2.05 Å (4 O), In at 2.22 Å (5 O), In at 2.25 Å (6 O); H at 0.966 Å", "from_the_defect_Å": 0.97, "in_the_perfect_film": "Zn at 1.93 Å (4 O), In at 2.06 Å (5 O), In at 2.13 Å (6 O)", "moved_from_there_Å": 0.1, "initial-state_shift_in_r²SCAN_eV": 1.1, "of_which_the_change_from_the_perfect_film_eV": 1.98, "absorption_in_the_perfect_film": {"cross-section_in_Mb_at_every_0.5_eV_from_528_eV": {"r²SCAN, whole hole": "0.00 0.00 0.00 0.01 0.03 0.09 0.21 0.39 0.52 0.66 0.83 0.94 0.86 0.78 0.70 0.61 0.53 0.49 0.52 0.58 0.68 0.69 0.60 0.55 0.54 0.53 0.53 0.52 0.48 0.45 0.44 0.43 0.45 0.44 0.40 0.37 0.36 0.36 0.38 0.36 0.35", "r²SCAN, half a hole": "0.00 0.00 0.01 0.03 0.06 0.12 0.25 0.40 0.54 0.69 0.86 0.95 0.89 0.85 0.85 0.78 0.65 0.60 0.62 0.75 0.83 0.75 0.67 0.66 0.67 0.65 0.65 0.65 0.60 0.55 0.52 0.55 0.55 0.50 0.46 0.42 0.42 0.44 0.43 0.41 0.38", "LAK, whole hole": "0.00 0.00 0.00 0.01 0.04 0.10 0.24 0.40 0.51 0.65 0.82 0.93 0.86 0.78 0.69 0.58 0.51 0.47 0.51 0.58 0.66 0.66 0.58 0.53 0.50 0.50 0.50 0.50 0.47 0.44 0.44 0.43 0.44 0.42 0.38 0.36 0.35 0.36 0.37 0.36 0.34"}, "peaks_in_eV_(and_Mb)": {"r²SCAN, whole hole": "533.5 (0.94), 538.3 (0.71)", "r²SCAN, half a hole": "533.4 (0.95), 537.9 (0.83), 543.7 (0.56)", "LAK, whole hole": "533.5 (0.93), 538.2 (0.68)"}, "edge_eV": {"r²SCAN, whole hole": 531.1, "r²SCAN, half a hole": 530.99, "LAK, whole hole": 531.04}, "mean_energy_eV": {"r²SCAN, whole hole": 538.5, "r²SCAN, half a hole": 538.64, "LAK, whole hole": 538.46}}, "absorption_with_the_defect": {"cross-section_in_Mb_at_every_0.5_eV_from_528_eV": {"r²SCAN, whole hole": "0.00 0.00 0.00 0.00 0.00 0.00 0.00 0.00 0.00 0.03 0.08 0.19 0.47 0.96 1.27 1.23 1.16 1.19 1.12 0.92 0.76 0.73 0.68 0.61 0.62 0.67 0.63 0.51 0.45 0.44 0.47 0.47 0.44 0.40 0.39 0.41 0.45 0.47 0.47 0.47 0.48", "r²SCAN, half a hole": "0.00 0.00 0.00 0.00 0.00 0.00 0.00 0.00 0.01 0.03 0.07 0.17 0.33 0.51 0.70 0.86 0.98 1.07 1.14 1.13 1.06 1.00 0.88 0.82 0.90 0.94 0.80 0.65 0.60 0.59 0.58 0.56 0.53 0.49 0.47 0.48 0.52 0.53 0.53 0.53 0.52", "LAK, whole hole": "0.00 0.00 0.00 0.00 0.00 0.00 0.00 0.00 0.01 0.04 0.11 0.23 0.55 1.07 1.27 1.17 1.11 1.15 1.08 0.90 0.73 0.68 0.64 0.58 0.57 0.61 0.61 0.51 0.44 0.42 0.44 0.46 0.45 0.42 0.39 0.40 0.44 0.46 0.46 0.45 0.46"}, "peaks_in_eV_(and_Mb)": {"r²SCAN, whole hole": "535.1 (1.29), 540.6 (0.67)", "r²SCAN, half a hole": "537.2 (1.15), 540.4 (0.95)", "LAK, whole hole": "534.9 (1.27), 536.5 (1.15), 540.7 (0.62), 543.5 (0.46)"}, "edge_eV": {"r²SCAN, whole hole": 533.66, "r²SCAN, half a hole": 533.75, "LAK, whole hole": 533.55}, "mean_energy_eV": {"r²SCAN, whole hole": 539.44, "r²SCAN, half a hole": 540.07, "LAK, whole hole": 539.36}}, "change_from_the_perfect_film_eV": {"edge": {"r²SCAN, whole hole": 2.56, "r²SCAN, half a hole": 2.77, "LAK, whole hole": 2.51}, "mean energy": {"r²SCAN, whole hole": 0.94, "r²SCAN, half a hole": 1.43, "LAK, whole hole": 0.9}}, "run_times": ["r²SCAN ground state, with core levels and field gradients, in VASP, 2 runs (168 to 169 atoms): 521 to 670 s each on 16 vCPUs (AMD EPYC, Intel Xeon).", "r²SCAN single point with a core hole, and its absorption at that density, in VASP, 2 runs (168 to 169 atoms): 2,137 to 4,395 s each on 16 vCPUs (Intel Xeon).", "r²SCAN single point with half a core hole, and its absorption at that density, in VASP, 2 runs (168 to 169 atoms): 2,177 to 2,455 s each on 16 vCPUs (AMD EPYC).", "LAK single point with a core hole, and its absorption at that density, in VASP, 2 runs (168 to 169 atoms): 2,677 to 2,685 s each on 16 vCPUs (AMD EPYC).", "LAK ground state, with core levels and field gradients, in VASP, 2 runs (168 to 169 atoms): 645 to 1,216 s each on 16 vCPUs (AMD EPYC, Intel Xeon)."]}